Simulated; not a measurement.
{"formula": "CuTe", "space_group": "Pmmn", "property": "relaxed structure and ground state", "method": {"name": "PBE0", "program": "dft", "in_general": "The crystal is relaxed with density functional theory in a plane-wave PAW code, using PBE0, a hybrid functional with a quarter of exact exchange, with spin. DFT starts from a learned potential's guess (PET-MAD or PET-OMat) where that lies near the starting structure, and from the starting structure too where the guess goes far. A few collinear magnetic orders are tried wherever a moment survives, and the relaxation keeps the starting symmetry unless such an order lowers it. All this is at 0 K, for perfectly ordered crystals, without zero-point energy, spin–orbit coupling, a Hubbard U or long-range dispersion forces. Here r²SCAN relaxes each crystal first and searches its magnetic orders. PBE0 then relaxes it again on a coarser k-mesh, and its energy is corrected to the usual mesh by the change that r²SCAN shows between the two. In HSE06, where we tested it, that leaves an error of about 2 meV per atom in an insulator, and up to 20 in a metal. Where both functionals give a crystal no moments and a gap of over 0.15 eV, and r²SCAN shows that the coarser mesh displaces its structure, that is corrected in the same way."}, "notes": ["PBE0 began from r²SCAN's result, and ran on a coarser k-mesh. Its energy is corrected to the usual mesh by the change that r²SCAN shows between the two, which in a metal leaves it uncertain by 5 to 20 meV per atom."], "structure": {"origin_choice": 2, "cell": {"a": 3.121, "b": 4.096, "c": 7.606}, "sites": [["Cu", "2a", 0.25, 0.25, 0.0422], ["Te", "2b", 0.25, 0.75, 0.2552]], "relaxed_in": "PBE0", "starting_structure": "a measured one from the Crystallography Open Database", "before_relaxation": {"space_group": "Pmmn", "origin_choice": 2, "cell": {"a": 3.155, "b": 4.092, "c": 6.956}, "sites": [["Cu", "2a", 0.25, 0.25, 0.0473], ["Te", "2b", 0.25, 0.75, 0.2787]]}}, "values": {"volume_Å3_per_atom": 24.31, "density_g_per_cm3": 6.53, "formation_energy_eV_per_atom": -0.14, "band_gap_eV": 0.0, "magnetic_order": "none"}, "measured": ["Measured at an unlisted temperature: a = 3.155 Å, b = 4.092 Å and c = 6.956 Å (Pertlik, Mineralogy and Petrology 71, 149, 2001; COD 1526237). The relaxed volume is 8.3% larger. In the measured cell, the relaxed fractional coordinates put every atom within 0.17 Å of its measured place."], "notes_on_the_results": {"notes": ["Relaxed CuTe: space group Pmmn, 4 atoms in the primitive cell, 24.31 Å³ per atom, 6.53 g/cm³", "Neighbours: Cu has 4 Te (2 at 2.61 and 2 at 2.75 Å) and 6 Cu (4 at 2.65 and 2 at 3.12 Å). Te has 4 Cu (2 at 2.61 and 2 at 2.75 Å) and 2 Te at 3.12 Å.", "The strongest bonds, judged by their lengths, form layers, and the shortest contact between those is Te–Te at 4.53 Å.", "Formation energy: −0.140 eV per atom, from fcc Cu (space group Fm-3m) and trigonal Te (space group P3_121).", "Magnetism: no moments. No lower state with moments came from a search in r²SCAN, or from a start with high spins in PBE0.", "r²SCAN had relaxed the crystal to 24.15 Å³ per atom.", "Band gap (PBE0): none, so it is a metal."]}, "run_times": {"this_calculation": ["r²SCAN single point, 6 runs (4 atoms): from 4 s (336 k-points, light settings) to 23 s (2,184 k-points) on 4 vCPUs, summing to 60 s.", "r²SCAN relaxation (4 atoms, 392 k-points, 7 steps): 12 s on 4 vCPUs (AMD EPYC).", "r²SCAN relaxation (4 atoms, 2,184 k-points, 6 steps): 12 s on 16 vCPUs (AMD EPYC).", "PBE0 single point, 4 runs (4 atoms, 256 k-points): from 38 s to 10 min (spin-polarised) on 16 vCPUs (AMD EPYC), summing to 13 min.", "PBEsol+U single point (4 atoms, 24 k-points, spin-polarised): 4 s on 4 vCPUs (AMD EPYC).", "PBE0 relaxation, 2 runs (4 atoms, 256 k-points): 10 min (12 steps) and 11 min (6 steps) on 16 vCPUs (Intel Xeon).", "Together these used 9.2 vCPU-hours."]}}